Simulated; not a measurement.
{"property": "XPS core-level shifts at a defect", "host": "β-Si₃N₄", "formula": "Si3N4", "space_group": "P6_3/m", "defect": "a vacancy of N next to a vacancy of Si", "symbol": "v_N–v_Si(-3)", "charge": -3, "series": ["Core-level shifts of the host's atoms around native defects in β-Si₃N₄"], "method": "Every value is calculated by DFT, and not measured, in the plane-wave PAW program VASP 6.6.1. The cell has 168 sites, on a lattice from r²SCAN in our DFT code, with one mean-value k-point, a cutoff of 410 eV and the PAW files N and Si_GW. The start is the lowest state of this charge in an earlier search of many sites, shapes and spins, in r²SCAN and HSE06. Its relaxation is in the meta-GGA r²SCAN, as a closed shell. That state's bonds, charges and core levels are used to choose at most three atoms, within 5.5 Å of the defect. On that structure, r²SCAN, the screened hybrid HSE06 and the GGA PBEsol give each one's binding energy as the difference of two total energies (ΔSCF), without and with a whole core hole. Its electron leaves the cell, the valence electrons relax, and the atoms and the other core electrons are held. The hole has no spin, and there is no spin–orbit coupling. Such an energy holds a constant of the PAW file, so only its shift is given, from a reference in the same supercell. Our own code aligns each cell with the perfect one by its far atoms' core levels, and takes out the potential of a charged defect's images, as Kumagai and Oba's point charges (Phys. Rev. B 89, 195205) in the crystal's calculated static permittivity. Bader charges are from critic2, with the smooth valence density summed in the whole density's basins, so they can differ from all-electron ones. The warm-ups start from neutral atoms' density, which in a charged cell draws a harmless warning from VASP's mixer (BRMIX).", "definitions": "A positive shift is to a higher binding energy. It's that between two peaks of one sample, with one Fermi level, in the limit of few defects. A defect that moves the Fermi level also moves all the peaks together, which isn't counted. A charged defect's own potential is counted, with no screening by free carriers or by a nearby defect of the other sign. The initial-state part is from the Kohn–Sham core level in the ground state, and the screening part is the rest, which is negative where the electrons screen the hole better than at the reference. The final state is the one that an SCF with a closed shell reached, and there are no satellites, widths or intensities. Few atoms lie beside a dilute defect, so a shift doesn't show that its peak could be seen. A small v is a vacancy.", "lab_check": "This method missed its lab check, whose mark was a mean miss of 25%. On 36 shifts of a host's atom with one or two known bonds changed, r²SCAN's mean miss was 0.63 eV, or 56% of the measured shifts' mean size (59% in HSE06 and 52% in PBEsol). Of the 34 that were measured at 0.3 eV or more, it gave 33 the right sign and 1 almost no shift, but it gave the smaller shift of Si–H in silicon the wrong sign. All are lines of O, C, Si, Ge or As, so no metal's line was checked, and none was measured at a lone defect in a bulk crystal. They are of the same bond at a surface, at an interface or in a film, where its strain, screening and charge differ. Our shift was too large in 13 of the 14 where our defect was charged (mostly O–H), and too small in 15 of the 22 where it was neutral. On 6 shifts between two forms of a guest, mostly in heavily doped or implanted samples, r²SCAN's mean miss was 2.55 eV (89%), with every sign right. Most of that miss is from two shifts in SiO₂ between forms of opposite charge, which it made about 2.5 times too large.", "known_error": "In our tests in r²SCAN, a cell about twice as large moved 35 shifts at 16 charged defects by a mean 0.02 eV (1.5% of their mean size) and at most 0.08, and 12 shifts at 6 neutral ones by a mean 0.04 eV (6%) and at most 0.15, at a deep defect in silicon. A cutoff of 600 eV with harder PAW files for the light elements moved 20 shifts by a mean 0.01 eV (0.7%). Like atoms' core levels in the perfect cells differ by up to 0.04 eV, and mostly by under 0.01, so a shift of under 0.1 eV means little. Searching 61 defects again, with three times the random moves, found a lower state at 7 of their 183 stable charges (4%).", "notes": ["Any electrons in the empty site are counted in its neighbours' Bader charges, and can be shared out unevenly among like atoms, so only their sum is reliable.", "In our tests on a few gas molecules, the frozen core of this PAW file for Si made Si 2p shifts about 10% larger than all-electron ΔSCF's in PySCF with bonds to F or Cl, and about 20% with bonds to O."], "lines": [{"line": "Si 2p", "atom": "Si2", "which": "the Si whose bonds the defect changes most, or one of several such, which is on or near a site of its own, 1.5 Å from the nearest part of the defect", "neighbours_in_r²SCAN": "3 N at 1.77 to 1.80 Å", "Bader_charge_in_r²SCAN_e": 2.27, "against": "the line of Si in the perfect crystal", "shift_eV": {"r²SCAN": -1.47, "HSE06": -1.4, "PBEsol": -1.39}, "agreement_between_methods": "The three methods agree on the sign. They span 0.08 eV, or 6% of their mean size.", "parts_in_r²SCAN_eV": {"initial_state": -0.95, "screening": -0.52}, "alignment_and_images_included_in_r²SCAN_eV": -1.39, "reference_sites_in_r²SCAN": [{"neighbours": "4 N at 1.73 to 1.74 Å", "Bader_charge_e": 3.08}]}, {"line": "N 1s", "atom": "N4", "which": "the N whose bonds the defect changes most, or one of several such, which is on or near a site of its own, 1.9 Å from the nearest part of the defect", "neighbours_in_r²SCAN": "2 Si at 1.61 to 1.62 Å", "Bader_charge_in_r²SCAN_e": -2.21, "against": "the line of N on the same kind of site in the perfect crystal", "shift_eV": {"r²SCAN": -4.07, "HSE06": -4.11, "PBEsol": -3.9}, "shift_from_the_mean_line_of_all_its_sites_eV": {"r²SCAN": -3.97, "HSE06": -4.01, "PBEsol": -3.8}, "agreement_between_methods": "The three methods agree on the sign. They span 0.21 eV, or 5% of their mean size.", "parts_in_r²SCAN_eV": {"initial_state": -3.89, "screening": -0.18}, "alignment_and_images_included_in_r²SCAN_eV": -1.39, "reference_sites_in_r²SCAN": [{"is_this_atom's": true, "share": 0.75, "neighbours": "3 Si at 1.73 to 1.74 Å", "Bader_charge_e": -2.31, "shift_from_the_mean_eV": 0.1}, {"share": 0.25, "neighbours": "3 Si at 1.73 Å", "Bader_charge_e": -2.31, "shift_from_the_mean_eV": -0.3}]}, {"line": "Si 2p", "atom": "Si12", "which": "of the Si at and around the defect, the one with the largest initial-state shift, which is on or near a site of its own, 2.8 Å from the nearest part of the defect", "neighbours_in_r²SCAN": "4 N at 1.61 to 1.79 Å", "Bader_charge_in_r²SCAN_e": 3.08, "against": "the line of Si in the perfect crystal", "shift_eV": {"r²SCAN": -2.4, "HSE06": -2.41, "PBEsol": -2.32}, "agreement_between_methods": "The three methods agree on the sign. They span 0.09 eV, or 4% of their mean size.", "parts_in_r²SCAN_eV": {"initial_state": -2.38, "screening": -0.02}, "alignment_and_images_included_in_r²SCAN_eV": -1.37, "reference_sites_in_r²SCAN": [{"neighbours": "4 N at 1.73 to 1.74 Å", "Bader_charge_e": 3.08}]}], "structure_in_r²SCAN": {"shape": "A 4-fold site of Si is empty. A 3-fold site of N is empty. The two empty sites are 1.73 Å apart. The empty site of N is of kind 2 of 2, which has 3 Si at 1.73 Å in the perfect crystal.", "largest_force_eV_per_Å": 0.03, "triplet_above_the_closed_shell_at_this_structure_and_k_point_eV": 3.84, "nearest_and_most_shifted_atoms": {"columns": "atom, x, y and z (Å from the defect's middle), Bader charge (e), and initial-state shift (eV; N 1s and Si 2p) from its own site in the perfect crystal, or for one of the defect's own atoms from its reference", "rows": ["Si1 -1.060 1.805 -0.001 +2.29 -0.98", "Si2 1.498 1.465 -0.001 +2.27 -0.95", "N3 1.542 -1.502 0.001 -2.20 -3.58", "N4 -1.079 -1.250 1.590 -2.21 -3.89", "N5 -1.079 -1.250 -1.594 -2.21 -3.89", "N6 -2.587 0.899 0.001 -2.28 -1.30", "N7 2.466 1.083 1.436 -2.31 -1.19", "N8 2.465 1.084 -1.440 -2.31 -1.19", "N9 -1.238 2.827 1.448 -2.31 -1.14", "N10 -1.238 2.827 -1.451 -2.31 -1.14", "N11 1.537 3.264 -0.001 -2.31 -1.24", "Si12 -0.137 -0.878 2.848 +3.08 -2.38", "Si13 -0.137 -0.877 -2.852 +3.08 -2.38", "N14 0.103 0.866 2.904 -2.32 -1.39", "N15 0.103 0.867 -2.911 -2.32 -1.38", "Si16 2.260 -1.980 -1.391 +3.07 -2.21", "Si17 2.262 -1.980 1.392 +3.07 -2.22", "Si18 -2.280 -2.332 -1.454 +3.07 -2.32", "Si19 -2.281 -2.332 1.454 +3.07 -2.32"]}, "primitive_cell_Å": ["0.0000 0.0000 -2.9061", "3.8027 -6.5865 0.0000", "-7.6055 0.0000 0.0000"], "supercell_matrix": [[0, 2, 1], [0, 1, -1], [-4, -1, 0]], "nearest_image_Å": 13.2}, "run_times": ["r²SCAN relaxation in VASP, with core levels and a triplet's single point (166 atoms): 903 s on 16 vCPUs (AMD EPYC).", "r²SCAN relaxation of the perfect cell in VASP, with core levels and Bader charges (168 atoms): 447 s on 16 vCPUs (AMD EPYC).", "r²SCAN single point in VASP, and its Bader charges in critic2, 2 runs (166 to 168 atoms): 265 to 270 s each on 16 vCPUs (AMD EPYC).", "r²SCAN single points without a core hole and with each, in VASP, from a semilocal warm-up, 3 runs (166 to 168 atoms): 382 to 1,062 s each on 16 vCPUs (AMD EPYC).", "HSE06 single point without a core hole, in VASP, from a semilocal warm-up, 2 runs (166 to 168 atoms): 684 to 753 s each on 16 vCPUs (AMD EPYC, Intel Xeon).", "HSE06 single point with a core hole, in VASP, from a semilocal warm-up, 6 runs (166 to 168 atoms): 754 to 932 s each on 16 vCPUs (AMD EPYC, Intel Xeon).", "PBEsol single points without a core hole and with each, in VASP, from a semilocal warm-up, 3 runs (166 to 168 atoms): 148 to 388 s each on 16 vCPUs (Intel Xeon).", "PBEsol single point without a core hole, in VASP, from a semilocal warm-up (168 atoms): 168 s on 16 vCPUs (AMD EPYC)."]}